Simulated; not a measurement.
{"formula": "HgMnBr5", "space_group": "P-1", "property": "refractive index and optical absorption", "method": {"name": "r²SCAN+U+rVV10 by independent particles, moved to HSE06's gap, without excitons, local fields, phonons or spin–orbit coupling", "program": "dft", "known_error": "We have no test on magnets, and in our tests on 54 other crystals with direct gaps over 1.2 eV, it missed the refractive index measured below the gap by 3% on average."}, "notes": ["HSE06 can hold up moments and open a false gap in a compound that is really a metal, as many with one d electron or a mixed valence are.", "The onsets share the error of HSE06's gap. We have no test on such magnets, and in our tests on 44 magnetic insulators of 3d metals HSE06 missed the measured gap by 0.7 eV on average.", "Coordinates of k are in the reciprocal axes of the conventional cell.", "The remaining notes are on the crystal's structure and ground state.", "In our tests on five chlorides and bromides, the gap in r²SCAN with a U was up to 1.5 eV too narrow.", "r²SCAN+U+rVV10 can choose the wrong magnetic order, or give one to a crystal that really has none."], "caution": "Some of these results are doubtful; see the notes after them.", "values": {"refractive_index_at_long_wavelengths": 2.43, "electronic_permittivity": 5.9, "refractive_index_at_589_nm": 2.14, "refractive_index_at_589_nm_by_polarisation": {"at 15° from a": 1.96, "at 8° from c": 2.01, "nearly perpendicular to the ac plane": 2.43}, "birefringence_at_long_wavelengths": 0.29, "birefringence_at_589_nm": 0.465, "abbe_number": null, "onset_of_direct_absorption_at_1_per_μm_eV": 1.35, "onset_above_band_gap_eV": 0.28, "onset_of_direct_absorption_at_10_per_μm_eV": 1.56, "direct_absorption_at_589_nm_per_μm": 18, "efficiency_of_an_ideal_solar_cell_0.5_μm_thick_by_direct_absorption_percent": 24.8}, "structure": {"cell": {"a": 7.173, "b": 7.199, "c": 9.62, "alpha": 103.12, "beta": 97.46, "gamma": 118.65}, "sites": [["Hg", "2i", 0.398, 0.5238, 0.303], ["Mn", "1a", 0, 0, 0], ["Mn", "1b", 0, 0, 0.5], ["Br", "2i", 0.0276, 0.6784, 0.8752], ["Br", "2i", 0.0904, 0.903, 0.2651], ["Br", "2i", 0.2289, 0.4583, 0.5377], ["Br", "2i", 0.346, 0.0385, 0.6434], ["Br", "2i", 0.4059, 0.2434, 0.0569]], "relaxed_in": "r²SCAN+U+rVV10 (U = 1.7 eV on Mn)", "starting_structure": "a calculated one from the Alexandria database"}, "ground_state": {"method": "r²SCAN+U+rVV10", "program": "dft", "energy_above_hull_meV_per_atom": 82, "magnetic_order": "ferromagnetic"}, "notes_on_the_results": {"notes": ["Every transition is moved up by 0.74 eV, which makes the least direct gap 1.30 eV, as in HSE06. The band gap in HSE06 is 1.08 eV, and without phonons nothing is absorbed between the two.", "The transition across r²SCAN+U+rVV10's least direct gap, at the zone-boundary point k = (0.5, 0, −0.5), is forbidden or nearly so: its Kane energy 2|p|²/m is under 0.01 eV. The first transition at that point whose mean Kane energy is 1 eV or more lies 2.67 eV higher.", "Some polarisation reaches 1 per μm at 1.34 eV, and at 1.43 eV all of them do, a spread of 0.08 eV. The first polarisation lies at 31° from c and the last at 36° from b, 87° apart.", "Up to 8 eV, the mean ε₂, smoothed by 0.1 eV, has peaks of 4.5 at 1.8 eV and 4.3 at 4.6 eV.", "Light of 589 nm lies above the direct gap, so the index there is the real part of a complex one, which we haven't tested and which can change fast with the wavelength. The mean index doesn't rise from 656 nm to 486, where it is 2.45 and 1.94, so it has no Abbe number.", "Sunlight (AM1.5G) offers 44.6 mA/cm² above the band gap of 1.08 eV, of which a film 500 nm thick on a mirror, with no reflection at its front, absorbs 34.6 by direct transitions. With only the radiative loss of a perfect absorber with that gap, a film's efficiency would be 24.8%. That is as uncertain as the absorption near the edge.", "The shift exceeds the gap that it corrects, so the strength of the absorption near the edge is uncertain. Where that absorption is strong, the index is uncertain too, even at long wavelengths. In a magnet one shift for all transitions is crude, and those within an ion's own shell, which colour many such crystals, are missing. Local fields would lower the index and the absorption most for light polarised perpendicular to its layers. In our tests on four layered semiconductors, that index less the one within the layers was 0.2 to 0.6 too high, so a large birefringence may be half the real one, and a small one many times too small or of the wrong sign. If p, d or f levels of Hg form a band edge, spin–orbit coupling mixes them, which can brighten a weak or forbidden transition, though not one that parity forbids, and can shrink the spread between polarisations.", "The remaining notes are on the crystal's structure and ground state.", "The crystal's relaxation began in space group C2/c with 14 atoms in the primitive cell, and didn't keep that symmetry."]}, "run_times": {"this_property": ["HSE06 single point with band energies (14 atoms, 18 k-points, bands at 10 k-points, spin-polarised): 43 s on 16 vCPUs (Intel Xeon).", "r²SCAN+U+rVV10 single point with independent-particle optics (14 atoms, 100 k-points, 50-point k-mesh for the optics, 156 bands, k·p interpolation between the k-points, spin-polarised): 62 s on 16 vCPUs (Intel Xeon).", "r²SCAN+U+rVV10 single point with independent-particle optics (14 atoms, 100 k-points, 1 k-point for the optics, 33 empty bands, spin-polarised): 78 s on 16 vCPUs (Intel Xeon).", "Together these used 49 vCPU-minutes."]}}